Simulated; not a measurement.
{"formula": "RbFe(SeO4)2", "space_group": "P321", "property": "magnetic ordering temperature, exchange couplings and magnons", "method": {"name": "r²SCAN+U (U = 2.5 eV on Fe) fit to collinear orders' energies, with a classical Monte Carlo", "program": "The DFT code and UppASD 6.0.2", "known_error": "On oxides and fluorides with a U it was mostly too low, and came within a quarter of the measured ordering temperature for 7 of 9 in our first test but only 1 of 11 in a second, where it gave 0.1 to 2 times the measured one, and it was far too high for a ferromagnetic iodide."}, "notes": ["These values belong to the calculated collinear order, which may well not be the real one, and another order would have others.", "The couplings are from the energies of collinear orders, with the relaxed crystal held. 6 runs were made, in cells of up to 24 atoms. The k-meshes have 24 to 36 points.", "The Curie–Weiss temperature is much rougher than an ordering temperature, and can have the wrong sign where couplings compete.", "A coupling's neighbours are the number of such pairs that an atom of its first site has, on average.", "With the same couplings, quantum spins S would have mean-field and Curie–Weiss temperatures (S + 1)/S times as large as these classical ones.", "With a U the couplings and magnons may still be too strong. Classical spins order too low, which can hide that in the temperature.", "The remaining notes are on the crystal's structure and ground state.", "A real form can lie above another if it is made at high pressure or temperature. DFT can also misrank two forms, as r²SCAN puts rutile above anatase, and hcp Co above bcc.", "In our tests on oxides, the gap in r²SCAN with a U missed measured ones by 0.5 eV on average, and was about as often too wide as too narrow.", "r²SCAN+U can choose the wrong magnetic order, or give one to a crystal that really has none."], "caution": "Some of these results are doubtful; see the notes after them.", "values": {"curie_temperature_K": 7.6, "mean_field_temperature_K": 16, "curie_weiss_temperature_K": 16, "model_keeps_the_order": true, "magnon_bandwidth_meV": 2.4, "mean_spins_with_what_they_induce_μB": {"Fe": 5.0}, "chief_couplings": [{"pair": "Fe–Fe", "distance_Å": 5.11, "neighbours": 6, "J_meV": 0.67}]}, "structure": {"cell": {"a": 5.11, "c": 8.518}, "sites": [["Rb", "1a", 0, 0, 0], ["Fe", "1b", 0, 0, 0.5], ["Se", "2d", "1/3", "2/3", 0.2847], ["O", "2d", "1/3", "2/3", 0.095], ["O", "6g", 0.0699, 0.7384, 0.3478]], "relaxed_in": "r²SCAN+U (U = 2.5 eV on Fe)", "starting_structure": "a calculated one from the Materials Project"}, "ground_state": {"method": "r²SCAN+U", "program": "dft", "energy_above_hull_meV_per_atom": 48, "magnetic_order": "ferromagnetic", "kind_of_order_is_decided_in_this_method": false}, "notes_on_the_results": {"notes": ["They are fitted to E = −Σ J e·e over pairs of unit vectors, so a positive J favours parallel spins. There are 2 couplings, out to 8.5 Å, which take in those of longer bonds. Of the couplings, 1 is too small to tell from none, and taken as none. The fit misses the energies by 0.01 meV per spin, where those energies span 2.7 meV per spin.", "All of one atom's couplings add up to: Fe +4.04 meV.", "In the model this order is stable against every small turn, so no spiral, canting or other order lies lower.", "In one direction its order has next to no stiffness, since its layers or chains are hardly coupled or since couplings cancel, and a lone layer or chain of such spins never quite orders. So the Monte Carlo's figure is only an estimate: the temperature at which the order spreads across the finite sample that was simulated, or across one of its layers. Whether and where the real crystal orders would depend on its anisotropy and on quantum fluctuations, which are left out.", "The magnons are from linear spin-wave theory without anisotropy, and some spins twist almost freely, at least in one direction, so no stiffness is given for the long waves.", "The remaining notes are on the crystal's structure and ground state.", "The crystal lies 48 meV per atom above another structure of this formula, one from Alexandria in space group R-3.", "The magnetic order is undecided, since the lowest states are too close to rank with confidence."]}, "run_times": {"this_property": ["r²SCAN+U single point, 6 runs (24 atoms, spin-polarised): from 19 s (36 k-points) to 74 s (24 k-points) on 4 vCPUs (AMD EPYC), summing to 4.1 min.", "UppASD, classical Heisenberg Monte Carlo temperature scan with the model's ground state and spin waves (1 spin and 3 couplings per cell, supercells of some thousands of spins): 35 s on 16 vCPUs (AMD EPYC).", "Together these used 26 vCPU-minutes."]}}